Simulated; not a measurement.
{"property": "formation energy and charge levels of a defect in a 2D semiconductor or insulator", "host": "monolayer arsenene (buckled honeycomb)", "formula": "As", "defect": "an adatom of Y", "symbol": "Y_ad", "series": ["Adatoms on monolayer arsenene, with what is put in changing", "Monolayers with Y as an adatom, with the host changing"], "method": "Plane-wave PAW DFT in our DFT code, on a free-standing monolayer that repeats only in its plane, with no symmetry and no vibrations. r²SCAN+rVV10 made 88 rough relaxations in a cell of 32 sites at one k-point, from different sites, remade bonds, random moves and net spins, and from the lowest neutral shapes among 120 relaxations in a learned potential. The search had no starts from the learned potential PET-MAD. In 3,051 other cases its starts gave a neutral form over 0.1 eV (4% of a typical gap) below the other first starts' in 1.0%, and such a form of another defect in 2.4%. That test covered only neutral states. r²SCAN+rVV10 relaxed the lowest few at each charge in the main cell of 72 sites at Γ, and HSE06, which has no dispersion here, relaxed the lowest few of those, and each charge's shape at the next. r²SCAN+rVV10 also tried HSE06's lowest. rev-vdW-DF2 relaxed only r²SCAN+rVV10's lowest, or failing that HSE06's. Each of these three functionals has its own lattice, which is held. Forces were brought under 0.025 eV/Å. The charges from −2 to +2 were tried. The screened hybrid is a single point on HSE06's structure. It is r²SCAN with a share of exact exchange that follows the sheet's calculated screening, from 8% at short range to 100% at long range. Spin–orbit coupling is only in the values that name it, which are single points with any moment along the normal. Each listed charge's lowest state in the main cell was tested by our DFT code's search for lower electronic states. A charged cell is corrected to a lone defect by our own form of the dielectric-slab correction (after Komsa and others, Phys. Rev. X 4, 031044), with r²SCAN+rVV10's static polarisabilities and the far atoms' potentials.", "lab_check_and_known_error": "This kind missed its lab check for levels, sites and ionisation energies, and passed it for the type of doping. The levels were measured by tunnelling in Mo and W dichalcogenides on substrates, while these sheets are free, and are themselves uncertain by 0.1 to 0.35 eV. With spin–orbit shifts added, HSE06's one-electron levels missed 21 measured depths by 0.30 eV on average (14% of the gap, against a mark of 10%), mostly by being shallower, and ordered 87% of clearly different pairs rightly. Its charge transition levels missed 12 by 0.29 eV (15%), the screened hybrid's by 0.27 (14%), and both ordered only 55% rightly. HSE06 had the measured type of doping in 24 of 26 cases, and the site, shape or spin in 10 of 14, some of them measured on thicker crystals, and two hosts' ionisation energies missed by 3% on average. Before doubtful measurements were set aside those were 25 of 29, 10 of 15 and, for three hosts, 6%. No formation energy was checked against a measurement. In r²SCAN+rVV10, and mostly in Mo and W dichalcogenides, a cell about twice as large moved formation energies and levels by 0.02 eV on average (under 1% of the mean energy or gap), though a shallow carrier's can move by 0.2. In that functional VASP repeated 49 formation energies to 0.02 eV on average (0.7% of their mean size), and 99 levels to under 0.01 eV (0.3% of the gap). In 59 cases from across this kind, a search with three times the starts found an HSE06 state that was over 0.1 eV lower (4% of a typical gap) at 10 of 195 charges, by up to 0.85 eV, though at none in a Mo or W dichalcogenide.", "definitions": "A defect counts as named while its guests stay near their sites and no other atom leaves its own by most of a bond. Other defects of the same atoms, such as swaps, weren't searched in full. Charge transition levels are thermodynamic, between the lowest shapes and spins found at each charge, and include the weakly screened energy of charging a sheet in vacuum. Of the band gaps, only the screened hybrid's and G₀W₀'s have that energy too, so a level just beyond another method's edge (a negative depth) can be inside a free sheet's gap. The screened hybrid's depths can be a few tenths of an eV too large, as its gap is mostly wider than G₀W₀'s and lacks spin–orbit coupling. A substrate or a dielectric would narrow the gap, and make donors and acceptors shallower. A carrier spreads over the cell if its mean weight on the outer half of the atoms is over 60% of that on all. A charge that is only such a carrier isn't counted, and a method that doesn't hold a charge has no value for its levels. A defect that is positive at mid-gap acts as a donor, and one that is negative as an acceptor, while a neutral one may still be a deep trap. There two charges are given where a level lies within 0.1 eV, and a neutral defect's spread carrier counts as given up. The screening length is 2π times the in-plane polarisability. One-electron levels are Kohn–Sham eigenvalues above that method's valence band, aligned by the far atoms with no charge correction. They're among the ten bands on either side of the last filled one, less those that spread over the cell. Without spin or spin–orbit coupling each holds two electrons. HSE06's solid reservoirs have r²SCAN+rVV10's cells, which are scaled to its own minimum unless they hold layers, chains or molecules. In a limit that is rich in one of the host's elements, the monolayer sets the other's, and no further compound is considered. A method in which the monolayer is unstable against its elements has no such limits. Heights count from the bent sheet, and nearest atoms are in Å from the defect's middle, with z along the normal. Moments are Hirshfeld's. A small v is a vacancy.", "notes": ["In HSE06 and r²SCAN+rVV10 neutral Y_ad is metastable, since the same atoms are lower as another defect, which is described at the end. No barrier between them was calculated, and no other neutral value is of that form.", "Y_ad(+1) bends or strains the whole cell, so its energy depends on the cell's size.", "In r²SCAN+rVV10 the level to the charge +2 lies well inside the valence band, and isn't listed.", "At the charge -1 the atoms ended in HSE06 as another defect than when neutral, or didn't settle, so the levels and the stable charges leave it out.", "At the charge -2, r²SCAN+rVV10 didn't hold a further electron at the defect."], "host_values": {"lattice_constants_Å": {"HSE06": [3.566], "r²SCAN+rVV10": [3.562], "rev-vdW-DF2": [3.593]}, "bonds_in_HSE06_Å": {"As–As": [2.47]}, "band_gap_eV": {"HSE06": 2.27, "screened hybrid": 3.08, "r²SCAN+rVV10": 1.92, "rev-vdW-DF2": 1.56, "r²SCAN+rVV10 with spin–orbit coupling": 1.8, "G₀W₀ from r²SCAN, on HSE06's structure": 3.05}, "valence_band_from_the_vacuum_eV": {"HSE06": -5.86, "screened hybrid": -6.29, "r²SCAN+rVV10": -5.67, "rev-vdW-DF2": -5.49, "r²SCAN+rVV10 with spin–orbit coupling": -5.54}, "static_screening_length_in_r²SCAN+rVV10_Å": 25.6}, "formation_energy_when_neutral_eV": {"caution": "Some of these results are doubtful; see the notes after them.", "from hcp Y": {"HSE06": 0.68, "r²SCAN+rVV10": 0.75, "rev-vdW-DF2": 0.84}, "notes_on_the_results": {"caution": ["The defect overlaps its images, so this value depends on the cell's size. In r²SCAN+rVV10 it moves by +0.15 eV from Γ to the zone's boundary. In HSE06 the neutral adatom has moved one of the sheet's atoms 1.4 Å off its site, so this isn't a plain adatom's value. At the charge 0 the same atoms were 0.2 eV lower as another defect, in HSE06, which isn't counted. The defect bends or strains the whole cell, so its energies depend on the cell's size, and a substrate would change them."]}}, "energy_released_as_the_free_neutral_atom_joins_the_sheet_eV": {"HSE06": 3.26, "r²SCAN+rVV10": 3.55, "rev-vdW-DF2": 3.39}, "charge_with_the_Fermi_level_at_mid_gap": {}, "charges_stable_within_the_gap": {"HSE06": [1, 0], "screened hybrid": [1, 0]}, "charge_transition_levels": [{"transition": "(+1/0)", "caution": "Some of these results are doubtful; see the notes after them.", "from_the_vacuum_eV": {"HSE06": -4.85, "screened hybrid": -4.94, "r²SCAN+rVV10": -4.89, "rev-vdW-DF2": -4.88, "r²SCAN+rVV10 with spin–orbit coupling": -4.89}, "above_the_valence_band_eV": {"HSE06": 1.01, "screened hybrid": 1.35, "r²SCAN+rVV10": 0.78, "rev-vdW-DF2": 0.62, "r²SCAN+rVV10 with spin–orbit coupling": 0.66}, "below_the_conduction_band_eV": {"HSE06": 1.27, "screened hybrid": 1.73, "r²SCAN+rVV10": 1.14, "rev-vdW-DF2": 0.95, "r²SCAN+rVV10 with spin–orbit coupling": 1.14}, "notes_on_the_results": {"caution": ["In HSE06 the neutral adatom has moved one of the sheet's atoms 1.4 Å off its site, so this isn't a plain adatom's value. At the charge 0 the same atoms were 0.2 eV lower as another defect, in HSE06, which isn't counted."]}}], "agreement_of_the_methods": "HSE06, r²SCAN+rVV10 and rev-vdW-DF2 agree on the sign of the formation energy from the elements, and span 0.16 eV, or 19% of the largest. From the vacuum, the 4 functionals' (+1/0) levels span 0.09 eV, or 4% of HSE06's gap.", "states": [{"charge": 1, "method": "HSE06", "net_spin_μB": 0, "structure": "One As lies 1.00 Å outwards and 0.87 Å sideways from a site of As, with 2 As at 2.44 and 2.50 Å and 1 Y at 2.74 Å. From it, that site's other neighbours are 1 As at 4.07 Å. One Y lies 1.12 Å beyond the sheet's outer plane of atoms, in a hollow, with 6 As at 2.74, 2.78, 2.82, 2.95, 3.09 and 3.28 Å. The sheet bends by 0.9 Å across the cell.", "Bader_charges_e": ["As -0.48", "Y +1.76"], "one_electron_levels_in_the_gap_eV": {"HSE06": ["1.81: empty, 78% on As, 22% on Y", "1.94: empty, 88% on As, 12% on Y"], "r²SCAN+rVV10 with spin–orbit coupling": ["1.32 (×2): empty", "1.48 (×2): empty"]}, "charge_correction_eV": 0.81, "nearest_atoms": ["As 1.15 0.29 2.04", "Y -1.52 -0.22 1.71", "As 0.56 1.76 0.11", "As 2.16 -1.05 0.27", "As -1.25 -0.99 -0.98", "As -3.43 -0.13 -0.30", "As -1.52 -2.93 0.54", "As -1.63 2.76 0.87", "As 2.24 3.16 1.26", "As 4.21 -0.09 1.20", "As 2.19 -3.26 1.36"], "next_states_found": [{"higher_by_eV": {"HSE06": 0.01}, "net_spin_μB": 0, "structure": "One As lies 1.08 Å outwards and 0.78 Å sideways from a site of As, with 2 As at 2.47 Å and 1 Y at 2.75 Å. From it, that site's other neighbours are 1 As at 4.01 Å. One Y lies 1.24 Å beyond the sheet's outer plane of atoms, in line with a site of As on the sheet's far side along the normal, with 4 As at 2.75 and 2.79 (×3) Å. The sheet bends by 0.7 Å across the cell."}]}, {"charge": 0, "method": "HSE06", "net_spin_μB": 1, "structure": "One As lies 1.09 Å outwards and 0.91 Å sideways from a site of As, with 2 As at 2.43 and 2.49 Å and 1 Y at 2.75 Å. From it, that site's other neighbours are 1 As at 4.14 Å. One Y lies 1.22 Å beyond the sheet's outer plane of atoms, in a hollow, with 6 As at 2.75, 2.83 (×2), 2.89, 3.01 and 3.20 Å. Of the host's atoms, these have drawn apart: As–As from 2.47 to 3.27 Å. The sheet bends by 0.9 Å across the cell.", "largest_moments_μB": ["As 0.59", "As 0.09", "Y 0.08"], "Bader_charges_e": ["As -0.51", "Y +1.72"], "one_electron_levels_in_the_gap_eV": {"HSE06": ["0.19: up, filled, 94% on As, 6% on Y", "0.53: up, filled, 92% on As, 8% on Y", "0.20: down, filled, 94% on As, 6% on Y", "1.84: down, empty, 92% on As, 8% on Y"], "r²SCAN+rVV10 with spin–orbit coupling": ["0.13 (×2): filled", "0.51: filled", "1.43: empty"]}, "nearest_atoms": ["As 1.19 0.25 2.29", "Y -1.49 -0.27 1.98", "As 0.41 1.84 0.53", "As 2.07 -0.95 0.37", "As -1.33 -0.91 -0.77", "As -3.51 -0.09 0.01", "As -1.75 2.56 1.50", "As -1.59 -2.95 0.61", "As 4.16 -0.05 1.27", "As 2.20 3.25 1.54", "As 2.14 -3.22 1.32"], "next_states_found": [{"higher_by_eV": {"HSE06": 0.13}, "net_spin_μB": 1, "structure": "One As lies 1.12 Å outwards and 1.02 Å sideways from a site of As, with 2 As at 2.48 Å and 1 Y at 2.74 Å. From it, that site's other neighbours are 1 As at 4.25 Å. One Y lies 1.16 Å beyond the sheet's outer plane of atoms, with 6 As at 2.74, 2.77, 2.80 (×2) and 3.54 (×2) Å. The sheet bends by 0.7 Å across the cell."}]}], "lowest_neutral_shapes_of_the_search": [{"method": "r²SCAN+rVV10, roughly, in the small cell", "above_the_lowest_eV": 0.0, "net_spin_μB": 1, "structure": "One As lies 1.00 Å outwards and 0.86 Å sideways from a site of As, with 2 As at 2.42 and 2.48 Å and 1 Y at 2.75 Å. From it, that site's other neighbours are 1 As at 3.94 Å. One Y lies 1.19 Å beyond the sheet's outer plane of atoms, in a hollow, with 6 As at 2.75, 2.78, 2.86, 2.94, 2.99 and 3.22 Å. Of the host's atoms, these have drawn apart: As–As from 2.47 to 3.07 Å. The sheet bends by 0.5 Å across the cell."}, {"method": "r²SCAN+rVV10, roughly, in the small cell", "above_the_lowest_eV": 0.56, "net_spin_μB": 1, "structure": "One As lies 0.86 Å outwards and 0.74 Å sideways from a site of As, with 2 As at 2.44 and 2.46 Å and 1 Y at 2.96 Å. From it, that site's other neighbours are 1 As at 3.69 Å. One Y lies 1.57 Å beyond the sheet's outer plane of atoms, in a hollow, with 5 As at 2.75 (×2), 2.86, 2.96 and 3.08 Å. Around a taken site of As, As–As has closed from 3.56 to 3.11 Å. Of the host's atoms, these have drawn together: As–As from 3.56 to 2.67 Å. The sheet bends by 0.2 Å across the cell."}, {"method": "r²SCAN+rVV10, roughly, in the small cell", "above_the_lowest_eV": 1.11, "net_spin_μB": 3, "structure": "One Y lies 1.85 Å beyond the sheet's outer plane of atoms, in line with a site of As on the sheet's far side along the normal, with 4 As at 2.83 (×3) and 3.31 Å."}], "the_same_neutral_atoms_as_another_defect": {"lower_by_eV": {"HSE06": 0.25, "r²SCAN+rVV10": 0.36}, "method": "HSE06", "net_spin_μB": 1, "structure": "One As lies 0.99 Å outwards and 0.59 Å sideways from a site of As, with 3 As at 2.47 and 2.52 (×2) Å and 1 Y at 3.06 Å. One As lies 0.99 Å outwards and 0.59 Å sideways from a site of As, with 3 As at 2.47 and 2.53 (×2) Å and 1 Y at 3.06 Å. One As lies 1.80 Å beyond the sheet's outer plane of atoms, with 2 As at 2.52 Å and 1 Y at 2.70 Å. One Y lies 0.48 Å inwards and 0.40 Å sideways from a site of As, with 8 As at 2.70, 2.85, 3.06 (×2), 3.12 (×2) and 3.18 (×2) Å. The sheet bends by 0.8 Å across the cell."}, "run_times": ["r²SCAN+rVV10 single point in our DFT code (32 atoms): 14 s on 4 vCPUs (AMD EPYC).", "r²SCAN+rVV10 rough relaxations of the search, up to eight in turn, in our DFT code, 17 runs (33 atoms): 92 to 5,083 s each on 4 vCPUs (AMD EPYC 9755).", "relaxations with a learned potential, and not DFT (33 atoms): 3 s on one shared H100.", "r²SCAN+rVV10 single point in our DFT code, 5 runs (72 to 73 atoms): 25 to 113 s each on 16 vCPUs (AMD EPYC, AMD EPYC 9755, Intel Xeon).", "r²SCAN+rVV10 relaxation in our DFT code, 14 runs (73 atoms): 124 to 656 s each on 16 vCPUs (AMD EPYC 9755).", "HSE06 single point in our DFT code (72 atoms): 18 s on one H200.", "HSE06 relaxation in our DFT code, 12 runs (73 atoms): 14 to 35 s each on one H100.", "r²SCAN+rVV10 search for a lower electronic state in our DFT code, 5 runs (73 atoms): 222 to 292 s each on 16 vCPUs (AMD EPYC 9755).", "HSE06 search for a lower electronic state in our DFT code, 5 runs (73 atoms): 26 to 36 s each on one H100.", "screened hybrid single point in our DFT code (72 atoms): 23 s on one H200.", "screened hybrid single point with a search for a lower electronic state in our DFT code, 3 runs (73 atoms): 31 to 62 s each on one H100.", "rev-vdW-DF2 single point in our DFT code (72 atoms): 17 s on 16 vCPUs (AMD EPYC).", "rev-vdW-DF2 relaxation with a search for a lower electronic state in our DFT code, 3 runs (73 atoms): 131 to 267 s each on 16 vCPUs (AMD EPYC 9755).", "r²SCAN+rVV10 spin–orbit single point in our DFT code (72 atoms): 10 s on one H200.", "r²SCAN+rVV10 spin–orbit single point with a search for a lower electronic state in our DFT code, 3 runs (73 atoms): 14 to 23 s each on one H100."]}